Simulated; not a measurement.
{"formula": "MnTi3S6", "space_group": "R-3", "property": "magnetic ground state among collinear orders", "method": {"name": "r²SCAN", "program": "dft", "known_error": "On metals of V to Ni other than oxides and halides in our tests, it told rightly whether a magnet has a net moment or is an antiferromagnet in 82 of 96, made strong magnets' net moments 14% too large on average, and gave moments to 13 of 22 that have no magnetic order. Its competing phases and elements may have used any of our builds. Put on one zero, their energies agreed within 0.13 meV per atom in nine of ten, but about one magnetic run in fifty ended in another state."}, "notes": ["The moments are spins alone, and a site's is that within a sphere whose radius is about 0.4 of its atom's shortest bond.", "A label such as Ti1 counts that element's sites, in the structure's order.", "Moments that are too large can reverse the polarisation's sign, as they do in iron.", "In our tests r²SCAN made most magnetic metals' net moments too large, a few by over half. A weak moment can be several times too large, and even a large one may not be real.", "Without a U, r²SCAN can turn an insulating sulfide or selenide with moments into a metal, as r²SCAN did GaV₄S₈ in our tests, though most such metals had no gap in HSE06 either."], "caution": "Some of these results are doubtful; see the notes after them.", "structure": {"cell": {"a": 5.954, "c": 17.903}, "sites": [["Mn", "3a", 0, 0, 0], ["Ti", "3b", 0, 0, 0.5], ["Ti", "6c", 0, 0, 0.1698], ["S", "18f", 0.0026, 0.3331, 0.0865]], "relaxed_in": "r²SCAN", "starting_structure": "a calculated one from the Alexandria database"}, "values": {"magnetic_order": "ferrimagnetic", "kind_of_order_is_decided_in_this_method": true, "net_moment_μB_per_formula_unit": 3.16, "magnetisation_T": 0.2, "site_moments_μB": {"Mn": 4.07, "Ti1": -0.31, "Ti2": -0.36, "S": 0.03}, "spin_polarisation_at_fermi_level_percent": -67, "list_of_orders": [{"order": "parallel spins on Mn with Ti1 and Ti2 opposed", "energy_meV_per_magnetic_atom": 0}, {"order": "spins opposed in 1/3 of the Mn–Mn pairs at 5.95 Å and 1/6 at 6.89 Å (0.3 μB on only 5/6 of the Ti)", "energy_meV_per_magnetic_atom": 12.8}, {"order": "spins opposed in 2/3 of the Mn–Mn pairs at 5.95 Å and 1/3 at 6.89 Å (0.3 μB on only 2/3 of the Ti)", "energy_meV_per_magnetic_atom": 31}, {"order": "spins opposed in 2/3 of the Mn–Mn pairs at 5.95 Å and 2/3 at 6.89 Å (0.2 μB on only 2/3 of the Ti)", "energy_meV_per_magnetic_atom": 50}]}, "ground_state": {"method": "r²SCAN", "program": "dft", "energy_above_hull_meV_per_atom": 0}, "notes_on_the_results": {"notes": ["By their coarse meshes of k-points, the list's energies can be several meV off.", "The polarisation is averaged over about 0.1 eV, and is negative since it favours the minority spin.", "This is the lowest state found from 12 collinear starts. The list's distances and energies, per Mn, are from rougher runs with fewer k-points, on the structure relaxed from parallel spins. With the two compared states relaxed and with the full k-points, the best other state whose large spins aren't parallel lies 8.6 meV per Mn higher. The best other state turns over less often than the simplest orders do, as with two layers up and two down, or unevenly, as with one spin in four. Against parallel spins, the lowest of the simplest lies at +29 meV per Mn with the full k-points. The list leaves out further states, from +84 up.", "It isn't a half-metal: the majority spin has a gap of 0.32 eV, but the Fermi level lies 0.22 eV above it."]}}